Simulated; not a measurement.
{"formula": "La2Ni3IrGe4", "space_group": "P4mm", "property": "Bader charges", "method": {"name": "r²SCAN, with Bader's analysis of the density", "program": "our DFT code", "known_error": "In our tests on over 100 crystals, our DFT code's and VASP's mean charges of an element differed by 0.01 e in the median, and by about 0.3 e at most, in perchlorates, where our DFT code's match a calculation with all the electrons."}, "notes": ["Sites are numbered by element in the order of the structure's list, and are given only where an element's atoms differ by 0.05 e or more.", "A Bader charge is not an oxidation state: in a salt it's usually smaller, and in an alloy it also counts how the atoms share the space.", "Our own script averages the atoms' charges, and gives any maximum of the density on a bond between two like atoms of a non-metal or metalloid to those atoms.", "Electrons between the atoms, as in an electride, count as an atom's unless the density has a maximum there.", "The values leave out spin–orbit coupling."], "values": {"mean_charges_e": {"La": 1.57, "Ni": -0.38, "Ir": -1.29, "Ge": -0.18}, "charges_of_unlike_sites_e": {"La1": 1.61, "La2": 1.54, "Ni1": -0.51, "Ni2": -0.32, "Ge1": -0.45, "Ge2": -0.3, "Ge3": 0.02}, "mean_basin_volumes_Å3": {"La": 20.4, "Ni": 14.7, "Ir": 22.6, "Ge": 17.1}}, "structure": {"cell": {"a": 4.259, "c": 9.709}, "sites": [["La", "1a", 0, 0, 0], ["La", "1b", 0.5, 0.5, 0.4952], ["Ni", "1a", 0, 0, 0.6191], ["Ni", "2c", 0.5, 0, 0.2495], ["Ir", "1b", 0.5, 0.5, 0.8738], ["Ge", "1a", 0, 0, 0.3684], ["Ge", "1b", 0.5, 0.5, 0.1312], ["Ge", "2c", 0.5, 0, 0.7374]], "relaxed_in": "r²SCAN", "starting_structure": "a calculated one, made by putting other elements into a structure from the Materials Project or the Crystallography Open Database and relaxing it with the learned potential PET-OMat"}, "ground_state": {"method": "r²SCAN", "program": "our DFT code", "energy_above_hull_meV_per_atom": 37, "magnetic_order": "none"}, "run_times": {"this_property": ["Our DFT code, r²SCAN single point with Bader charges (10 atoms, 486 k-points): 56 s on 4 vCPUs (AMD EPYC)."]}}